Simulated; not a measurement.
{"formula": "V5Te4", "space_group": "C2/m", "property": "lattice thermal conductivity", "of": {"temperature_K": 300}, "method": {"name": "the phonons' Boltzmann equation with three-phonon, four-phonon and isotope scattering but none by electrons or spins, and wave-like tunnelling between branches, on forces from r²SCAN", "program": "The DFT code, phono3py 4.13 and FourPhonon 1.3, with our own scripts for the force constants", "known_error": "In our test of r²SCAN near 300 K on 44 crystals that are bonded in three dimensions, it lay typically 13% above single crystals' measured values and 50% above polycrystals', and one in ten was off by a factor of 2. None of those was a metal or a magnet, or held hydrogen."}, "notes": ["The conductivity is a mean over directions, for the perfect lattice as it is at 0 K, whether or not that survives to this temperature.", "The force constants were fitted to the forces in 78 randomly displaced supercells, without the long-range forces of Born charges, which need a gap.", "The forces are those of the antiferromagnetic state that was calculated, at 0 K. Heat that the spins carry is left out, and so is their scattering of phonons. That scattering would lower the lattice's part, above all where the spins are disordered.", "In r²SCAN the crystal has no gap, or one of under 0.1 eV. Heat that electrons carry, which is most of a good metal's, is left out, and so is their scattering of phonons. In our test, InAs, InSb and black phosphorus, whose calculated gaps are under 0.1 eV, came within 13% of their measured conductivities. Cu, TiC and θ-TaN came within 15% of the lattice's part in published calculations that have that scattering, but W was 4 times as high. Al was about 2 to 3.5 times as high as published even without it. TiN, HfN, TaC and NbC, which were checked for their high values, were 4 to 9 times as high as published lattice parts.", "The strongest bonds set the cubic forces' share, which says little of a loosely held atom.", "The carriers' medians are weighted by the heat that each mode carries, and that of the free path needn't be the product of the other two. These medians follow whichever modes still carry the heat, so more scattering can raise them.", "The carriers' speed along a direction is only its part that way, and the figures that name no direction are of the mean.", "Branches are counted from the lowest at each wavevector.", "The phonons' mesh has 1,050 wavevectors, and a listed mode's share of the heat is that of all its equivalent wavevectors together. The modes nearest Γ also stand for the longer waves that the mesh misses, so their shares, and those of the lowest frequencies, depend on the mesh.", "Tunnelling between branches is in the conductivity, and is left out of the shares of the heat and of the medians. Tunnelling isn't calculated again for any figure in grains, with one isotope or without four-phonon scattering.", "The grains' walls are taken to scatter every phonon.", "The heat capacity and the diffusivity too are the vibrations' alone.", "The supercells' electrons are smeared by 0.2 eV, which weakens any anomaly that comes from the Fermi surface.", "Wavevectors q are in the reciprocal axes of the conventional cell.", "The values leave out spin–orbit coupling.", "The remaining notes are on the crystal's structure and ground state.", "r²SCAN can give a metal moments that are too large, or that the real one lacks, and can choose the wrong order.", "r²SCAN's large moments on V made several metals' volumes over 5% too large in our tests."], "caution": "The crystal's structure or ground state is in some doubt; see the notes after the results.", "values": {"conductivity_W_per_m_K": 6.7, "conductivity_by_axis_W_per_m_K": {"a": 4.0, "b": 11, "c": 4.3}, "principal_conductivities_W_per_m_K": [3.9, 5.2, 11], "isotopically_pure_conductivity_W_per_m_K": 6.8, "conductivity_in_100_nm_grains_W_per_m_K": 3.9, "lattice_thermal_diffusivity_mm2_per_s": 3.8, "isochoric_heat_capacity_MJ_per_m3_K": 1.78, "heat_carriers": {"median_free_path_nm": 59, "median_speed_km_per_s": 2.3, "median_lifetime_ps": 24, "percent_of_heat_capacity_that_carries_half_the_heat": 1.5}, "heat_carriers_along_the_best_direction": {"median_speed_km_per_s": 2.0, "median_lifetime_ps": 20, "percent_of_heat_capacity_that_carries_half_the_heat": 1.4}, "heat_carriers_along_the_worst_direction": {"median_speed_km_per_s": 1.5, "median_lifetime_ps": 30, "percent_of_heat_capacity_that_carries_half_the_heat": 0.47}, "frequency_below_which_heat_is_carried_cm-1": {"50%": 51, "90%": 92}, "percent_of_heat_by_frequency_cm-1": {"0 to 20": 12, "20 to 40": 24, "40 to 60": 27, "60 to 80": 20, "80 to 100": 9, "100 to 120": 3, "over 120": 5}, "percent_of_heat_by_branch": {"1": 32, "2": 25, "3": 30, "4": 4, "5": 1, "6": 1, "7 to 27": 7}, "modes_that_carry_the_most_heat": [{"branch": 1, "at": "q = (1/5, 0, −1/7)", "equivalent_wavevectors": 2, "frequency_cm-1": 12, "speed_km_per_s": 2.8, "lifetime_ps": 410, "percent_of_heat": 3.2}, {"branch": 3, "at": "q = (0, 1/15, 0)", "equivalent_wavevectors": 2, "frequency_cm-1": 25, "speed_km_per_s": 4.5, "lifetime_ps": 100, "percent_of_heat": 2.1}, {"branch": 3, "at": "q = (1/5, 1/15, 0)", "equivalent_wavevectors": 4, "frequency_cm-1": 35, "speed_km_per_s": 4.0, "lifetime_ps": 60, "percent_of_heat": 1.8}, {"branch": 3, "at": "q = (1/5, 0, 0)", "equivalent_wavevectors": 2, "frequency_cm-1": 25, "speed_km_per_s": 3.8, "lifetime_ps": 95, "percent_of_heat": 1.7}, {"branch": 3, "at": "q = (1/5, 1/15, −1/7)", "equivalent_wavevectors": 4, "frequency_cm-1": 31, "speed_km_per_s": 4.1, "lifetime_ps": 54, "percent_of_heat": 1.6}, {"branch": 3, "at": "q = (0, 1/15, 1/7)", "equivalent_wavevectors": 4, "frequency_cm-1": 35, "speed_km_per_s": 3.8, "lifetime_ps": 41, "percent_of_heat": 1.1}, {"branch": 1, "at": "q = (0, 0, 1/7)", "equivalent_wavevectors": 2, "frequency_cm-1": 12, "speed_km_per_s": 1.9, "lifetime_ps": 260, "percent_of_heat": 1.1}, {"branch": 3, "at": "q = (1/5, 0, −1/7)", "equivalent_wavevectors": 2, "frequency_cm-1": 20, "speed_km_per_s": 3.8, "lifetime_ps": 71, "percent_of_heat": 1.0}], "heat_capacity_weighted_anharmonic_linewidth_percent_of_frequency": 0.76, "cubic_forces_at_classical_thermal_displacements_percent_of_harmonic": 16, "four_phonon_percent_of_heat_carrying_phonons_scattering": 3, "tunnelling_percent_of_conductivity": 1}, "structure": {"cell": {"a": 13.619, "b": 4.086, "c": 9.483, "beta": 131.37}, "sites": [["V", "2a", 0, 0, 0], ["V", "4i", 0.3179, 0, 0.7072], ["V", "4i", 0.4165, 0, 0.0709], ["Te", "4i", 0.0662, 0, 0.3487], ["Te", "4i", 0.2642, 0, 0.1874]], "relaxed_in": "r²SCAN", "starting_structure": "a calculated one from the Materials Project"}, "ground_state": {"method": "r²SCAN", "program": "dft", "energy_above_hull_meV_per_atom": 8, "magnetic_order": "antiferromagnetic"}, "notes_on_the_results": {"notes": ["The direction of the lowest principal value lies 16° from a.", "The conductivity would be 4% higher without four-phonon scattering, and 1% lower in the relaxation-time approximation.", "Our own correction for the longest sound waves, which phono3py's mesh samples poorly, gives 10% of the conductivity.", "A separate calculation of its harmonic spectrum, by frozen waves, found no imaginary mode at its own wavevectors.", "The remaining notes are on the crystal's structure and ground state.", "The crystal's relaxation began in space group I4/m with 9 atoms in the primitive cell, and didn't keep that symmetry.", "Learned potentials relaxed some other structures of this formula and put them higher, and DFT didn't calculate them, so one may still be lower.", "The ground state's bands, in r²SCAN, touch or overlap only slightly, and that functional can close a real gap."]}, "run_times": {"this_property": ["Drawing of randomly displaced supercells: 1 s on 4 vCPUs (Intel Xeon).", "r²SCAN single point, 78 runs (spin-polarised): from 3.8 min (54 atoms, 18 k-points) to 2.1 h (72 atoms, 24 k-points) on 16 vCPUs, summing to 46 h.", "r²SCAN single point, 4 runs (90 atoms, spin-polarised): from 23 min (24 k-points) to 43 min (32 k-points) on 32 vCPUs (AMD EPYC), summing to 2.2 h.", "phono3py and FourPhonon, phonon Boltzmann transport with three-phonon scattering and randomly sampled four-phonon processes, after a fit of force constants to given forces (9 atoms, 1,050 three-phonon q-points): 3.5 min on 16 vCPUs (AMD EPYC).", "Together these used 805 vCPU-hours."]}}